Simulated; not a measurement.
{"subject": "Segregation of Ag to the coincidence interface of Cu(111) with two sheets of 2H-MoS2", "series": ["Guests at the coincidence interface of Cu(111) with two sheets of 2H-MoS2, in which the guest changes", "Ag at the interfaces of Cu (fcc), in which the other material or the faces that meet changes"], "method": "Plane-wave PAW r²SCAN+rVV10, at a cutoff of 450 eV, with no spin–orbit coupling, zero-point energy or entropy. The periodic cell has 186 sites and one guest for every 1.04 nm² of the interface, 11.0 Å from its images. Its size is fixed, and its second interface, whose atoms are held, is 12.5 Å away across the Cu. The learned potential PET-MAD proposed forms at the interface from 29 starts. r²SCAN+rVV10 relaxed 8 of those forms, mostly the likeliest to be lowest. The perfect crystal, in a cell of 108 sites, was searched likewise. The starts had the guest both on sites and in holes, and an atom that it replaces goes to the perfect crystal. A guest beside a vacancy wasn't tried, and a large one may lie lower there. Nor was it tried on the sites of the MoS2 or inside that, where it may lie lower. Relaxations ran to 0.015 eV/Å, looser than the program's default, on 4 k-points with a Gaussian smearing of 0.25 eV. Each energy is a single point on 24 k-points, at a smearing of 0.15 eV, with a search for lower electronic states, extrapolated to no smearing. In those the program solves a few k-points and interpolates to the rest, which isn't its default, and the search's trials take a coarser mesh. The other cells' meshes are about as dense. The other methods are such single points on r²SCAN+rVV10's lowest structures, scaled to their own volume of Cu: rev-vdW-DF2 (360 eV, lengths × 1.0138) and RPBE+D4 (360 eV, lengths × 0.998). Neighbours are an element's atoms up to 1.25 times as far as its nearest. A segregation energy is a form's energy less that of the guest's lowest form in the perfect crystal, so a negative one means that the interface binds it. Whether the guest would dissolve or precipitate isn't tested.", "known_errors": "In our tests on 6 cases at interfaces, twice the area moved the lowest segregation energy by 0.04 eV on average (8% of the mean size, and at most 0.11 eV), and the change in the work of separation by 0.07 eV on average (8% of the mean size, and at most 0.18 eV). Harder searches on other potentials found a form over 0.05 eV lower, in the bulk or at the interface, in none of 20 random cases, and on the faces in 4 of 20. None of those tests had a compound wire or SiO2. ", "lab_check": "Too few measurements could be compared to pass or fail our segregation energies at interfaces. Against the only one, a loosely measured enthalpy at Al's interface with Al₂O₃, r²SCAN bound the guest too weakly, by 57% of the measured size.", "clean_interface": {"method": "r²SCAN+rVV10", "surface_cells_of_wire_and_partner": [19, 12], "angle_between_their_shortest_lattice_vectors_deg": 6.6, "wire_strain_percent": 0, "partner_principal_strains_percent": [-0.2, -0.2], "wire_thickness_A": 12.5, "partner_thickness_A": 11.7, "wire_atoms_in_a_full_layer": 19, "wire_atoms_added_at_the_interface": 0, "wires_outer_layers": [{"atoms": 19, "spacing_from_the_partners_first_layer_A": 2.32}], "pairs_across_the_interface": {"Cu-Mo": {"shortest_A": 3.98}, "Cu-S": {"shortest_A": 2.3, "within_2.84_A": {"pairs_per_nm2": 17.3, "mean_A": 2.55}}}, "work_of_separation_J_m2": 1.04, "work_of_parting_one_layer_within_the_wire_J_m2": 3.53, "found_by": "learned potentials' searches over translations and the number of the wire's atoms, with the lowest forms relaxed in r²SCAN+rVV10. The orientation and termination were chosen, and the interface was kept sharp."}, "in_the_perfect_crystal": [{"form": "in place of Cu", "r²SCAN+rVV10": {"site_without_the_guest": {"neighbours": "12 Cu at a mean 2.52 Å", "Voronoi_volume_A3": 11.3}, "guest_to_neighbours_A": {"Cu": [2.58, 2.58, 2.58, 2.58, 2.58, 2.58, 2.58, 2.58, 2.58, 2.58, 2.58, 2.58]}, "guest_Voronoi_volume_A3": 12.1, "largest_move_of_the_host_A": 0.06, "guest_Bader_charge_e": -0.18, "guest_Hirshfeld_moment_muB": 0.0}, "rev-vdW-DF2": {"guest_Hirshfeld_moment_muB": 0.0}, "RPBE+D4": {"guest_Hirshfeld_moment_muB": 0.0}}], "at_the_interface": [{"form": "in place of Cu, 1.2 Å from the plane", "such_places_per_nm2": 2.88, "r²SCAN+rVV10": {"site_without_the_guest": {"neighbours": "9 Cu at a mean 2.49 Å and 3 S at a mean 3.01 Å", "Voronoi_volume_A3": 12.6}, "guest_to_neighbours_A": {"Cu": [2.55, 2.56, 2.59, 2.59, 2.59, 2.6, 2.6, 2.61, 2.62], "S": [2.76, 2.91, 3.15]}, "guest_Voronoi_volume_A3": 13.6, "largest_move_of_the_host_A": 0.11, "guest_Bader_charge_e": -0.05, "guest_Hirshfeld_moment_muB": 0.0, "segregation_energy_eV": -0.24}, "rev-vdW-DF2": {"guest_Hirshfeld_moment_muB": 0.0}, "RPBE+D4": {"guest_Hirshfeld_moment_muB": 0.0}}, {"form": "in place of Cu, 1.2 Å from the plane", "such_places_per_nm2": 2.88, "r²SCAN+rVV10": {"site_without_the_guest": {"neighbours": "9 Cu at a mean 2.49 Å and 3 S at a mean 3.08 Å", "Voronoi_volume_A3": 12.6}, "guest_to_neighbours_A": {"Cu": [2.53, 2.54, 2.57, 2.6, 2.6, 2.6, 2.61, 2.62, 2.63], "S": [2.75, 2.87, 3.42]}, "guest_Voronoi_volume_A3": 13.7, "largest_move_of_the_host_A": 0.1, "guest_Bader_charge_e": -0.05, "guest_Hirshfeld_moment_muB": 0.0, "segregation_energy_eV": -0.22}}, {"form": "in place of Cu, 1.1 Å from the plane", "such_places_per_nm2": 2.88, "r²SCAN+rVV10": {"site_without_the_guest": {"neighbours": "9 Cu at a mean 2.51 Å and 1 S at a mean 2.49 Å", "Voronoi_volume_A3": 12.5}, "guest_to_neighbours_A": {"Cu": [2.55, 2.57, 2.57, 2.59, 2.6, 2.61, 2.61, 2.63, 2.63], "S": [2.59, 3.12]}, "guest_Voronoi_volume_A3": 13.6, "largest_move_of_the_host_A": 0.13, "guest_Bader_charge_e": -0.06, "guest_Hirshfeld_moment_muB": 0.0, "segregation_energy_eV": -0.22}}, {"form": "in place of Cu, 1.1 Å from the plane", "such_places_per_nm2": 2.88, "r²SCAN+rVV10": {"site_without_the_guest": {"neighbours": "9 Cu at a mean 2.51 Å and 1 S at a mean 2.50 Å", "Voronoi_volume_A3": 12.5}, "guest_to_neighbours_A": {"Cu": [2.54, 2.57, 2.58, 2.59, 2.6, 2.6, 2.6, 2.62, 2.64], "S": [2.58, 3.2]}, "guest_Voronoi_volume_A3": 13.6, "largest_move_of_the_host_A": 0.13, "guest_Bader_charge_e": -0.06, "guest_Hirshfeld_moment_muB": 0.0, "segregation_energy_eV": -0.21}}, {"form": "in place of Cu, 1.1 Å from the plane", "such_places_per_nm2": 2.88, "r²SCAN+rVV10": {"site_without_the_guest": {"neighbours": "1 S at a mean 2.38 Å and 9 Cu at a mean 2.53 Å", "Voronoi_volume_A3": 12.5}, "guest_to_neighbours_A": {"S": [2.52], "Cu": [2.55, 2.58, 2.59, 2.6, 2.6, 2.61, 2.61, 2.62, 2.63]}, "guest_Voronoi_volume_A3": 13.7, "largest_move_of_the_host_A": 0.13, "guest_Bader_charge_e": -0.07, "guest_Hirshfeld_moment_muB": 0.0, "segregation_energy_eV": -0.2}}, {"form": "in place of Cu, 1.3 Å from the plane (the roomiest site)", "such_places_per_nm2": 0.96, "r²SCAN+rVV10": {"site_without_the_guest": {"neighbours": "9 Cu at a mean 2.48 Å and 3 S at a mean 3.04 Å", "Voronoi_volume_A3": 12.6}, "guest_to_neighbours_A": {"Cu": [2.56, 2.56, 2.56, 2.57, 2.57, 2.57, 2.62, 2.62, 2.62], "S": [2.94, 2.94, 2.95]}, "guest_Voronoi_volume_A3": 13.6, "largest_move_of_the_host_A": 0.09, "guest_Bader_charge_e": -0.04, "guest_Hirshfeld_moment_muB": 0.0, "segregation_energy_eV": -0.2}}, {"form": "in place of Cu, 3.3 Å from the plane (the tightest site)", "such_places_per_nm2": 2.88, "r²SCAN+rVV10": {"site_without_the_guest": {"neighbours": "12 Cu at a mean 2.50 Å", "Voronoi_volume_A3": 11.1}, "guest_to_neighbours_A": {"Cu": [2.55, 2.56, 2.56, 2.57, 2.57, 2.57, 2.57, 2.58, 2.58, 2.58, 2.58, 2.59]}, "guest_Voronoi_volume_A3": 12.0, "largest_move_of_the_host_A": 0.12, "guest_Bader_charge_e": -0.15, "guest_Hirshfeld_moment_muB": 0.0, "segregation_energy_eV": 0.09}}], "lowest_form": {"segregation_energy_eV": {"r²SCAN+rVV10": -0.24, "rev-vdW-DF2": -0.23, "RPBE+D4": -0.31}, "agreement": "The methods agree on the sign. In r²SCAN+rVV10, rev-vdW-DF2 and RPBE+D4 the interface binds the guest. They span 0.08 eV, or 26% of the largest."}, "cohesion": {"method": "The cell is parted between its two materials by 13 Å of vacuum, with a dipole correction, and relaxed. The change in the work of separation is the guest's energy on the faces less that in its lowest form at the interface (Rice and Wang's measure), so a positive one strengthens it and a negative one embrittles it. This is ideal brittle parting, with no plasticity, and it matters only as far as the guest gathers there. r²SCAN+rVV10 relaxed 6 of the potential's forms on the faces. The two materials stay joined at the cell's second interface.", "lab_check": "This sort missed its lab check, of the sign of a guest's effect on adhesion. With the guest in the lowest form that counted on either face, r²SCAN (in some cases r²SCAN+rVV10) had the right sign in 12 of 13 cases where it lowers a measured adhesion, and in 6 of 11 where it raises one (3 of 11 before we found values on oxides' faces unsound, and stopped counting them). With the guest kept on the wire's face those were 9 of 13 and 9 of 11. Most of the measurements are loose, and a bare face can be far more reactive than a real one.", "with_the_guest_on_the_face_of_the_wire": {"form": "in place of Cu, 0.3 Å beyond the outermost plane of the face of Cu", "r²SCAN+rVV10": {"site_without_the_guest": {"neighbours": "9 Cu at a mean 2.51 Å"}, "guest_to_neighbours_A": {"Cu": [2.6, 2.6, 2.6, 2.6, 2.6, 2.6, 2.73, 2.73, 2.74]}, "largest_move_of_the_host_A": 0.08, "guest_Bader_charge_e": -0.13, "guest_Hirshfeld_moment_muB": 0.0, "change_in_work_function_eV": -0.01, "segregation_energy_eV": -0.59}, "rev-vdW-DF2": {"guest_Hirshfeld_moment_muB": 0.0}, "RPBE+D4": {"guest_Hirshfeld_moment_muB": 0.0}, "change_in_work_of_separation_eV_per_guest": {"r²SCAN+rVV10": -0.35, "rev-vdW-DF2": -0.26, "RPBE+D4": -0.34}, "at_this_coverage": {"r²SCAN+rVV10": {"J_m2": -0.05, "percent_of_the_clean_work": -5.2}}, "agreement": "The methods agree on the sign. In r²SCAN+rVV10, rev-vdW-DF2 and RPBE+D4 it lowers the work of separation of the interface. They span 0.09 eV, or 26% of the largest."}, "with_the_guest_on_the_face_of_the_other_material": {"form": "added, 2.0 Å beyond the outermost plane of the face of MoS2", "r²SCAN+rVV10": {"guest_to_neighbours_A": {"S": [2.68, 2.68, 2.68]}, "largest_move_of_the_host_A": 0.02, "guest_Bader_charge_e": 0.33, "guest_Hirshfeld_moment_muB": 0.3, "change_in_work_function_eV": -0.71, "segregation_energy_eV": 1.72}, "rev-vdW-DF2": {"guest_Hirshfeld_moment_muB": 0.0}, "RPBE+D4": {"guest_Hirshfeld_moment_muB": 0.0}, "change_in_work_of_separation_eV_per_guest": {"r²SCAN+rVV10": 1.96, "rev-vdW-DF2": 1.81, "RPBE+D4": 1.73}, "at_this_coverage": {"r²SCAN+rVV10": {"J_m2": 0.3, "percent_of_the_clean_work": 29.0}}, "agreement": "The methods agree on the sign. In r²SCAN+rVV10, rev-vdW-DF2 and RPBE+D4 it raises the work of this parting, which isn't the easiest. They span 0.23 eV, or 12% of the largest."}}, "structure": {"about": "The lowest form at the interface, relaxed in r²SCAN+rVV10, in Å, from the guest outwards. The interface is normal to z.", "cell": [[-10.069, 4.36, 0.0], [1.259, -10.901, 0.0], [0.0, 0.0, 24.256]], "atoms": "Ag 0.00 0.00 0.00; Cu -1.23 2.23 -0.09; Cu 1.31 -2.19 -0.10; Cu -1.36 -2.20 -0.03; Cu 2.58 -0.03 -0.15; Cu 1.31 2.23 -0.15; Cu -2.59 -0.01 -0.16; Cu -0.01 -1.48 -2.14; Cu -1.27 0.74 -2.16; Cu 1.29 0.74 -2.16; S -0.42 1.52 2.26; S 1.50 -1.08 2.24; S -1.64 -1.46 2.26; Cu -2.52 -1.47 -2.13; Cu 0.01 2.93 -2.12; Cu 2.53 -1.46 -2.16; S 2.77 1.86 2.23; Mo 1.28 0.77 3.82; Mo -1.87 0.40 3.83; Cu -3.74 2.12 -0.08; Cu 0.02 -4.32 0.01; Cu 3.74 2.15 -0.07; S -3.54 1.16 2.23; Cu -1.26 -3.65 -2.05; Cu -2.50 2.92 -2.10; Cu 1.26 -3.64 -2.11; Cu 0.07 4.40 -0.02; Cu 3.82 -2.21 -0.15; Mo 0.03 -2.15 3.86; Cu -1.25 -0.73 -4.18; Cu -3.77 0.74 -2.19; Cu 1.27 -0.73 -4.17; Cu 0.01 1.47 -4.17; Cu -3.86 -2.18 -0.07; Cu 3.82 0.72 -2.12; Cu 2.55 2.92 -2.16; S 0.21 -3.98 2.30; Cu -2.48 4.35 0.02; S 0.82 4.40 2.26; Cu 2.57 -4.32 -0.09; Cu 0.00 -2.92 -4.17; Cu -2.50 1.48 -4.19; Cu 2.55 1.46 -4.18; Mo -0.62 3.32 3.87; S -2.30 4.07 2.31; S 4.66 -0.65 2.26; Mo 3.18 -1.78 3.82; S 3.36 -3.61 2.23; Mo -3.12 -2.51 3.85; S -0.39 1.48 5.39; Cu -1.24 5.10 -2.05; Cu -2.50 -2.92 -4.16; Cu -1.25 3.66 -4.16; Cu 3.78 -3.63 -2.20; Cu -3.76 -0.72 -4.21; Cu 2.52 -2.90 -4.20; S 1.51 -1.04 5.39; Cu 1.27 3.65 -4.18; Cu 3.80 -0.72 -4.17; S -1.65 -1.41 5.40; Mo 2.54 3.67 3.82; Mo 4.43 1.14 3.86; Mo -3.75 2.95 3.86; Cu -5.00 2.90 -2.13; Cu 0.01 0.01 -6.20; S 2.73 1.87 5.39; Mo 1.91 -4.69 3.85; S -3.55 1.11 5.38; Cu -5.02 4.29 -0.02; Cu -3.75 5.08 -2.05; Cu 5.03 -4.36 -0.21; Cu 2.52 -5.79 -2.14; Cu 1.26 -5.08 -4.17; Cu -3.75 3.66 -4.16; Cu 2.54 0.01 -6.20; Cu 1.27 2.20 -6.20; Cu -2.50 0.01 -6.23; Cu 1.26 -2.17 -6.23; S 0.25 -3.95 5.43; Cu -1.24 2.21 -6.23; Cu -1.25 -2.18 -6.24; S 0.88 4.40 5.40; S -2.29 4.02 5.44; S 4.63 -0.69 5.40; Cu 5.05 -2.89 -4.21; S 3.40 -3.59 5.37; Mo -2.49 5.85 3.90; Cu 3.79 -6.51 -0.16; Cu -3.83 6.52 0.02; Cu -2.50 5.82 -4.14; Cu -3.75 -2.18 -6.24; Cu 3.78 -5.08 -4.21; Cu 3.79 -2.16 -6.23; Cu -3.75 2.21 -6.24; Cu 3.81 2.19 -6.23; Cu 0.00 -4.35 -6.26; Cu 0.00 4.39 -6.24; Mo 5.06 -4.32 3.80; Cu 5.05 -5.81 -2.19; Cu 2.52 -4.34 -6.25; Cu -2.50 4.39 -6.26; S -4.14 6.57 2.31; Cu 1.28 0.75 -8.20; Cu -1.23 0.76 -8.24; Cu 0.00 -1.43 -8.27; S 5.29 -6.16 2.23; S 1.28 0.75 8.51; S -1.87 0.40 8.50; Cu -5.00 5.82 -4.16; S 0.03 -2.14 8.47; Cu 2.52 -1.43 -8.24; Cu 0.03 2.94 -8.27; Cu -2.51 -1.45 -8.29; Cu -5.02 7.26 -2.09; Cu 2.54 2.91 -8.24; S -0.60 3.28 8.47; Cu -3.74 0.75 -8.27; Cu -5.00 4.38 -6.23; Cu 3.80 0.73 -8.27; Cu 5.05 -4.34 -6.25; Cu 1.25 -3.60 -8.32; Cu -2.47 2.94 -8.32; Cu -1.25 -3.61 -8.36; S 3.16 -1.80 8.50; S -3.13 -2.49 8.47; S -4.19 6.59 5.43; S 2.55 3.65 8.50; S 4.40 1.11 8.47; S 5.26 -6.13 5.37; S -3.78 2.91 8.47; Cu 3.78 -3.60 -8.27; Cu 3.79 -6.53 -6.23; Cu 5.06 -7.27 -4.19; Cu -3.75 6.55 -6.26; Cu -1.24 5.12 -8.36; S 1.93 -4.71 8.47; Cu -5.00 2.93 -8.29; Mo -0.40 1.48 10.06; Mo 1.49 -1.07 10.06; Mo -1.65 -1.43 10.04; Cu 1.26 -0.67 -10.24; Cu 0.06 1.48 -10.24; Cu -1.27 -0.66 -10.29; Cu 2.53 -5.78 -8.29; Cu -3.75 5.10 -8.36; S -2.50 5.84 8.42; Mo 2.75 1.84 10.06; Cu 2.52 1.44 -10.24; Cu -2.46 1.46 -10.30; Mo -3.55 1.12 10.06; Cu -0.01 -2.81 -10.38; Mo 0.23 -3.98 9.99; S 5.05 -4.34 8.51; Cu -3.78 -0.70 -10.28; Cu 2.54 -2.84 -10.30; Mo 0.86 4.38 10.04; Cu 3.77 -0.75 -10.29; Cu 1.33 3.66 -10.29; Mo -2.30 4.02 9.99; Cu -1.16 3.65 -10.38; Cu -2.56 -2.87 -10.38; Mo 4.63 -0.70 10.04; Mo 3.37 -3.62 10.06; Cu 5.05 -5.81 -8.27; Cu -3.73 3.59 -10.38; Cu 1.32 -5.01 -10.38; S 1.28 0.75 11.66; S 0.01 -2.20 11.60; S -1.87 0.39 11.65; Cu 5.06 -2.91 -10.28; Cu 3.81 -5.04 -10.28; S -0.65 3.32 11.60; Cu -5.02 7.26 -8.32; Cu -2.50 5.84 -10.42; S 3.17 -1.80 11.65; S -3.09 -2.54 11.60; S 2.54 3.66 11.65; S 4.47 1.13 11.60; S -3.75 2.97 11.60; Mo -4.17 6.57 9.99; S 1.87 -4.72 11.60; Mo 5.27 -6.15 10.06; Cu -5.06 5.78 -10.38; S -2.50 5.84 11.55; S 5.05 -4.34 11.67; Cu 5.02 -7.27 -10.30"}, "run_times": ["r²SCAN+rVV10 stresses of the perfect crystal, for its lattice, in the DFT code (1 atoms): 5 s on 16 vCPUs (AMD EPYC).", "relaxations with the learned potential PET-MAD, which propose the guest's sites, 3 runs (108 to 186 atoms): 136 to 212 s each on 16 vCPUs (AMD EPYC, Intel Xeon).", "r²SCAN+rVV10 relaxation, 4 runs (108 to 109 atoms): 76 to 643 s each on 8 vCPUs (AMD EPYC, Intel Xeon).", "r²SCAN+rVV10 single point, with a search for lower electronic states, in the DFT code, 10 runs (108 to 186 atoms): 372 to 2,355 s each on 16 vCPUs (AMD EPYC, AMD EPYC 9755, Intel Xeon, Intel Xeon 6975P-C).", "rev-vdW-DF2 stresses of the perfect crystal, for its lattice, in the DFT code (1 atoms): 6 s on 16 vCPUs (AMD EPYC).", "rev-vdW-DF2 single point, with a search for lower electronic states, in the DFT code, 2 runs (108 atoms): 487 to 590 s each on 8 vCPUs (AMD EPYC, Intel Xeon).", "RPBE+D4 stresses of the perfect crystal, for its lattice, in the DFT code (1 atoms): 6 s on 16 vCPUs (AMD EPYC).", "RPBE+D4 single point, with a search for lower electronic states, in the DFT code, 2 runs (108 atoms): 392 to 1,121 s each on 8 vCPUs (AMD EPYC, Intel Xeon).", "r²SCAN+rVV10 relaxation, 10 runs (186 atoms): 168 to 790 s each on 16 vCPUs (AMD EPYC, AMD EPYC 9755, Intel Xeon).", "r²SCAN+rVV10 relaxation, 8 runs (186 to 187 atoms): 13 to 31 s each on one H100.", "rev-vdW-DF2 single point, with a search for lower electronic states, in the DFT code, 5 runs (186 to 187 atoms): 33 to 50 s each on one H100.", "RPBE+D4 single point, with a search for lower electronic states, in the DFT code, 5 runs (186 to 187 atoms): 30 to 49 s each on one H100.", "r²SCAN+rVV10 single point, with a search for lower electronic states, in the DFT code (186 atoms): 1,332 s on 32 vCPUs (Intel Xeon).", "r²SCAN+rVV10 single point, with a search for lower electronic states, in the DFT code, 2 runs (186 to 187 atoms): 87 to 161 s each on one H100."]}